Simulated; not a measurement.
{"formula": "Bi2O2Se", "space_group": "I4/mmm", "property": "an insulator's onset of absorption, refractive index and limiting solar efficiency", "method": {"name": "an absorption spectrum, starting from the crystal as relaxed in r²SCAN", "program": "dft", "settings": {"gap": "G0W0", "wavelength": 589, "thickness": 500}, "run_in": "r²SCAN", "by_quantity": ["optical gap: r²SCAN with independent particles and G₀W₀'s gap, where absorption reaches 1 per μm; by direct transitions alone, 0.95 eV above the indirect gap", "band gap: G₀W₀ from r²SCAN", "birefringence: r²SCAN with independent particles and G₀W₀'s gap, at 589 nm; in size", "birefringence: r²SCAN with independent particles and G₀W₀'s gap, at long wavelengths; in size", "electronic permittivity: r²SCAN with independent particles and G₀W₀'s gap; a mean over directions", "refractive index: r²SCAN with independent particles and G₀W₀'s gap, at 589 nm; a mean over directions", "refractive index: r²SCAN with independent particles and G₀W₀'s gap, at long wavelengths; a mean over directions"], "in_general": "Direct transitions are summed as independent particles, usually on r²SCAN's bands, and all are moved by one shift, to the chosen method's least direct gap. Excitons, local fields, phonons and spin–orbit coupling are left out. Abbe numbers are typically a quarter too high, and absorption near the edge is often only half the measured. The DFT code gives the shifted dielectric function and the gap's transitions, from few k-points, since it interpolates by k·p theory. Our own scripts work out the absorption, indices, Kane energy and a film's limiting efficiency under NREL's ASTM G173 spectrum.", "caveats": ["A shift to G₀W₀'s gap, with no excitons to draw the absorption back down, tends to make the index and its dispersion too low, most where the gap is wide."]}, "notes": ["A shift to G₀W₀'s gap, with no excitons to draw the absorption back down, tends to make the index and its dispersion too low, most where the gap is wide. Our tests of the index and the Abbe number were with HSE06's gap."], "structure": {"cell": {"a": 3.893, "c": 12.287}, "sites": [["Bi", "4e", 0, 0, 0.3524], ["O", "4d", 0, 0.5, 0.25], ["Se", "2a", 0, 0, 0]], "relaxed_in": "r²SCAN", "starting_structure": "a calculated one from the Materials Project"}, "values": {"photon_energy_at_which_absorption_reaches_1_per_μm_in_eV": "2.14 (by direct transitions alone, 0.95 eV above the indirect gap)", "height_of_the_onset_of_absorption_above_the_band_gap_in_eV": 0.95, "Kane_energy_of_the_transition_across_the_least_direct_gap_in_eV": 5.81, "spread_of_the_onset_of_absorption_between_polarisations_in_eV": 0.24, "absorption_coefficient_at_589_nm_in_per_μm": 0, "limiting_solar_efficiency_of_a_film_500_nm_thick_in_%": 9.2, "refractive_index_at_589_nm": 3.85, "refractive_index_at_589_nm_if_that_lies_below_the_direct_gap": 3.85, "long-wave_refractive_index_by_independent_particles": 3.19, "electronic_permittivity_by_independent_particles": 10.18, "birefringence_at_589_nm": 0.794, "birefringence_at_589_nm_if_that_lies_below_the_direct_gap": 0.794, "long-wave_birefringence_by_independent_particles": 0.328, "Abbe_number": null, "band_gap_by_G₀W₀_to_which_the_spectrum_is_moved_in_eV": 1.19}, "notes_on_the_results": {"notes": ["Optical spectrum by independent particles, in the DFT code with r²SCAN, without excitons, local fields, phonons or spin–orbit coupling. Every transition is moved up by 0.33 eV, which makes the least direct gap the same as in G₀W₀ from r²SCAN, 2.12 eV. The band gap in G₀W₀ from r²SCAN is 1.19 eV, and without phonons nothing is absorbed between the two.", "The transition across r²SCAN's least direct gap, at Γ, is allowed: its Kane energy 2|p|²/m is 5.81 eV, as a mean over polarisations (8.7 across c and 0.00 along c). That is summed over the 2 transitions within about 0.03 eV of the lowest.", "Averaged over polarisations, absorption reaches 1 per μm (10⁴ cm⁻¹) at 2.14 eV, which is 0.95 eV above the band gap of 1.19 eV, and 10 per μm at 2.37 eV. At 589 nm (2.10 eV) there is none.", "Some polarisation reaches 1 per μm at 2.13 eV, and at 2.37 eV all of them do, a spread of 0.24 eV. By axis, it is first reached at 2.13 eV across c and 2.37 eV along c.", "Up to 9 eV, the mean ε₂ has peaks of 16 at 3.8 eV, 16 at 5.1 eV and 4.8 at 8.6 eV.", "With the ions held, the mean permittivity is 10.18 in the static limit, for a long-wave index of 3.19 and a birefringence of 0.328. At 589 nm the mean refractive index is 3.85 (4.10 across c and 3.30 along c), with a birefringence of 0.794. The mean index rises by 0.4681 from 656 to 486 nm, for an Abbe number of 6.1, which doesn't count, since the crystal absorbs at or near those wavelengths.", "Sunlight (AM1.5G) offers 40.7 mA/cm² above the band gap of 1.19 eV, of which a film 500 nm thick on a mirror, with no reflection at its front, absorbs 11.6 by direct transitions. With only the radiative loss of a perfect absorber with that gap, the film's efficiency would be 9.2%.", "With Bi, spin–orbit coupling could lower the edge by anything from almost nothing to about 1.2 eV, depending on which states form it, and any change that the coupling has been found to make in this crystal's gap is a guide to how much. If p, d or f levels of Bi form a band edge, spin–orbit coupling mixes them, which can shrink the spread between polarisations."]}, "run_times": {"this_calculation": ["G₀W₀@r²SCAN quasiparticle energies with their ground state, 5 runs (5 atoms): from 8 s (2×2×2 k-mesh, 240 bands, 100 eV screening cutoff) to 4.7 min (144 k-points, 240 bands, 100 eV screening cutoff) on 4 vCPUs (Intel Xeon), summing to 9.3 min.", "G₀W₀@r²SCAN quasiparticle energies with their ground state (5 atoms, 2×2×2 k-mesh, 1,728 bands, 400 eV screening cutoff): 2.1 min on 16 vCPUs (AMD EPYC).", "r²SCAN single point with band energies (5 atoms, 243 k-points, bands at 20 k-points): 7 s on 4 vCPUs (Intel Xeon).", "r²SCAN single point with independent-particle optics, 2 runs (5 atoms, 400 k-points): 10 s (1 k-point for the optics, 9 empty bands) and 4.1 min (19 empty bands) on 4 vCPUs (Intel Xeon).", "Together these used 89 vCPU-minutes."]}}